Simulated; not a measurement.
{"formula": "Mg2CdSb2", "space_group": "P3m1", "property": "Bader charges", "method": {"name": "r²SCAN+rVV10, with Bader's analysis of the density", "program": "our DFT code", "known_error": "In our tests on over 100 crystals, our DFT code's and VASP's mean charges of an element differed by 0.01 e in the median, and by about 0.3 e at most, in perchlorates, where our DFT code's match a calculation with all the electrons."}, "notes": ["Sites are numbered by element in the order of the structure's list, and are given only where an element's atoms differ by 0.05 e or more.", "A Bader charge is not an oxidation state: in a salt it's usually smaller, and in an alloy it also counts how the atoms share the space.", "Our own script averages the atoms' charges, and gives any maximum of the density on a bond between two like atoms of a non-metal or metalloid to those atoms.", "The values leave out spin–orbit coupling.", "The remaining notes are on the crystal's structure and ground state.", "With spin–orbit coupling a gap in r²SCAN+rVV10 is usually too narrow, so it needn't be nearer the real one than the gap without."], "caution": "The crystal's structure or ground state is in some doubt; see the notes after the results.", "structure": {"cell": {"a": 4.539, "c": 7.304}, "sites": [["Mg", "1a", 0, 0, 0], ["Mg", "1b", "1/3", "2/3", 0.3679], ["Cd", "1c", "2/3", "1/3", 0.7516], ["Sb", "1a", 0, 0, 0.5951], ["Sb", "1c", "2/3", "1/3", 0.1526]], "relaxed_in": "r²SCAN+rVV10", "starting_structure": "a calculated one, made by putting other elements into a structure from the Materials Project or the Crystallography Open Database and relaxing it with the learned potential PET-OMat"}, "values": {"mean_charges_e": {"Mg": 1.59, "Cd": 0.2, "Sb": -1.68}, "charges_of_unlike_sites_e": {"Sb1": -1.38, "Sb2": -1.98}, "mean_basin_volumes_Å3": {"Mg": 7.5, "Cd": 24.6, "Sb": 45.4}}, "ground_state": {"method": "r²SCAN+rVV10", "program": "our DFT code", "energy_above_hull_meV_per_atom": 10, "magnetic_order": "none"}, "notes_on_the_results": {"notes": ["The remaining notes are on the crystal's structure and ground state.", "In r²SCAN+rVV10, a gap as narrow as this crystal's is often half the real one, or less."]}, "run_times": {"this_property": ["Our DFT code, r²SCAN+rVV10 single point with Bader charges (5 atoms, 320 k-points): 11 s on 4 vCPUs (Intel Xeon)."]}}